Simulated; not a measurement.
{"material": "amorphous SiO₂/largely crystalline HfO₂ with an oxide layer of 50% Lu and 50% Nb", "family": "dipole layers between amorphous silica and largely crystalline hafnia", "design": {"dopant": "Nb", "codopant": "Lu", "share": 50}, "added_cations_1e14_per_cm2": {"Lu": 3.63, "Nb": 3.63}, "method": "Learned potentials made this structure. NEP89 quenched the two films, and PET-MAD relaxed them, and then, with every mass set to 25 u, melted the middle of the stack at 5000 K, held it at 3200 K for 4.5 ps, cooled it to 1400 K in 9 ps and then to 100 K, and relaxed it. r²SCAN at 500 eV (PAW, Γ point, dipole correction) then relaxed it for up to 12 steps, towards 0.12 eV/Å. Atoms tagged 0 stayed where the potentials put them, and those tagged 2 moved as one body. The undoped stacks' and crystalline oxides' values were calculated beforehand in the DFT code, with the same PAW files. A threshold shift is the vacuum step of a blank, which is the same stack with a layer of HfO₂, less this stack's.", "check_against_measurements": "This method missed its check: for six elements, differences between mean shifts were 0.32 V off, where 0.25 was allowed and predicting no change gives 0.44. That supports a large change's direction, and not its size. The other quantities are unchecked. No measured shift was compared for Lu. No measured shift was compared for Nb.", "limits": "There is no silicon channel, gate metal or fixed charge, and the layer was put at the interface by hand. The potentials have no explicit long-range electrostatics. PET-MAD's energies favour large dipoles more than r²SCAN's do, so it probably exaggerates differences between layers. The slab's free faces can set its gap. The melt's height is fixed by an assumed volume for each oxide, which the added thickness mostly repeats.", "note": "This is one small glass. Its step scatters from glass to glass by 0.6 to 1.2 V, depending on the layer, so only the mean of many is a prediction. A state's shares are as the DFT code divides it among the atoms, and another division would give other shares.", "zero_of_the_shifts": "The blank only adds HfO₂ to HfO₂, which should shift nothing, yet its vacuum step lies 0.26 ± 0.05 V from that of the stack with no layer, for an unknown cause. So the zero of these shifts is unsure by about that much, and those from the blank were mostly more negative than the measured ones.", "threshold_shift_of_all_cells_V": {"mean": 0.104, "standard_error": 0.074, "cells": 128, "mean_from_the_stack_with_no_layer": 0.369}, "r2SCAN": {"vacuum_step_hafnia_less_silica_eV": -2.102, "slab_gap_eV": 4.004, "highest_filled_state_shares": {"O": 0.91, "Si": 0.02, "Hf": 0.01, "Lu": 0.06, "Nb": 0.01}, "lowest_empty_state_shares": {"O": 0.34, "Si": 0.0, "Hf": 0.17, "Lu": 0.01, "Nb": 0.49}, "threshold_shift_V": 0.458, "largest_force_left_eV_per_angstrom": 0.304, "dopants": {"Lu": {"effective_coordination_number": 5.62, "oxygen_bond_angstrom": 2.215, "share_of_its_oxygens_on_Si": 0.29, "share_of_its_oxygens_on_Hf": 0.57}, "Nb": {"effective_coordination_number": 4.54, "oxygen_bond_angstrom": 1.923, "share_of_its_oxygens_on_Si": 0.25, "share_of_its_oxygens_on_Hf": 0.6}}, "Si_O_Si_bridges": 42, "oxygens_on_one_Si": 12, "O_O_bonds": 0}, "structure_from_the_learned_potentials": {"cell_angstrom": [10.5, 10.5, 30.0], "elements": "O O O O O O Si Si Si O O O Si O Si Si Si Si O O O O O Si O O O Si O O Si O O O Si O O O Si O O Si O O O O O Si Si O Si O O O O O Si O O Si O Si O Si Si Si O O Si O O O O Hf Hf O Hf Hf O O Hf O O O Hf O O O O O O O Hf O Hf O O O O O Hf Hf O O O Hf Hf Hf O Hf O Hf O O O Hf O Hf O O O O O Hf O O O O O Hf O O Hf O Hf O O O Hf O O Hf Hf O O Lu O Lu Lu O Nb O O O O O O O Nb O Nb O O O Nb Lu O O", "tags": "110011000000110100011000011101011011011011000001000010111000010101010111122221121222212121222121212221222112111121121212212111122212111111112212111111111111111111111111", "positions_angstrom": [[9.791, 5.93, 13.007], [4.003, 7.944, 10.627], [2.245, 6.961, 6.265], [9.739, 0.756, 5.478], [3.061, 2.794, 11.334], [6.372, 10.282, 10.763], [4.377, 3.445, 7.046], [8.325, 4.834, 6.827], [2.793, 5.748, 7.193], [3.972, 4.904, 6.414], [1.731, 2.239, 9.116], [9.006, 8.667, 5.806], [2.499, 1.576, 10.408], [10.441, 9.446, 12.686], [6.05, 4.673, 9.054], [7.48, 0.458, 11.783], [5.438, 9.182, 6.883], [8.047, 7.608, 6.603], [8.058, 1.578, 7.249], [3.274, 5.41, 10.911], [2.433, 8.912, 12.462], [2.16, 9.079, 8.016], [0.265, 2.458, 7.055], [9.608, 6.411, 8.838], [4.755, 3.789, 8.606], [6.924, 3.929, 10.157], [1.954, 1.09, 16.972], [0.012, 10.359, 11.314], [3.973, 8.956, 6.207], [8.906, 3.812, 11.78], [6.451, 1.424, 7.127], [4.327, 2.34, 15.945], [4.255, 7.013, 13.101], [10.213, 9.863, 7.685], [9.944, 5.043, 11.69], [0.968, 4.454, 11.627], [1.187, 9.284, 5.608], [5.57, 6.072, 9.688], [3.531, 1.203, 16.777], [9.506, 5.06, 7.939], [9.578, 5.97, 10.385], [3.883, 8.31, 12.184], [5.422, 9.258, 8.526], [1.712, 4.614, 7.665], [3.032, 2.526, 6.933], [6.487, 8.022, 6.476], [5.645, 2.652, 6.415], [4.027, 6.465, 9.951], [9.346, 2.083, 6.389], [3.34, 6.514, 8.506], [2.411, 8.58, 6.48], [6.914, 4.845, 7.673], [1.27, 0.909, 11.292], [8.411, 7.38, 8.212], [0.422, 9.357, 10.137], [7.025, 1.992, 11.895], [2.57, 4.271, 11.829], [0.404, 7.352, 8.609], [8.251, 6.157, 5.89], [1.647, 2.975, 7.687], [6.047, 0.08, 6.323], [1.261, 9.017, 13.566], [5.942, 1.275, 8.66], [7.295, 3.573, 11.699], [10.173, 9.781, 6.064], [5.319, 0.069, 9.55], [8.738, 3.546, 5.905], [3.788, 0.573, 10.046], [0.667, 8.96, 8.629], [6.386, 4.279, 12.803], [1.031, 7.537, 14.219], [4.706, 5.296, 15.527], [6.535, 8.994, 15.598], [2.008, 4.573, 22.989], [9.005, 4.567, 22.996], [0.256, 0.432, 22.698], [0.261, 7.156, 24.091], [7.2, 8.767, 20.289], [5.282, 9.598, 20.836], [7.259, 5.682, 22.711], [9.235, 7.308, 14.276], [7.259, 0.433, 22.705], [5.51, 6.013, 24.522], [0.24, 3.153, 22.507], [3.757, 1.904, 24.09], [6.884, 5.809, 18.062], [2.006, 0.764, 24.508], [5.676, 4.414, 20.896], [5.505, 3.201, 24.475], [2.006, 9.872, 20.885], [2.016, 8.456, 24.454], [3.775, 8.406, 22.502], [0.252, 1.905, 24.09], [9.605, 1.758, 19.774], [3.766, 7.158, 24.09], [4.783, 7.51, 18.048], [9.012, 8.454, 24.468], [6.031, 7.061, 20.444], [2.012, 6.017, 24.514], [2.0, 3.203, 24.457], [5.511, 9.818, 22.986], [0.427, 8.83, 20.295], [9.008, 0.758, 24.515], [3.761, 0.433, 22.696], [5.516, 8.455, 24.465], [8.403, 7.149, 17.614], [7.06, 2.263, 20.6], [5.511, 4.568, 22.998], [4.345, 1.259, 18.209], [3.78, 3.713, 20.253], [7.169, 3.175, 18.863], [0.64, 10.118, 16.464], [5.503, 0.758, 24.513], [9.004, 0.414, 11.134], [8.529, 7.034, 19.795], [7.255, 1.904, 24.098], [5.097, 1.946, 20.594], [9.007, 9.818, 22.988], [1.986, 4.425, 20.976], [9.014, 6.011, 24.519], [3.765, 3.154, 22.509], [1.48, 10.156, 14.658], [3.763, 5.68, 22.706], [4.731, 5.579, 17.493], [2.366, 2.095, 20.089], [2.574, 5.816, 16.882], [6.639, 3.367, 15.926], [8.999, 3.202, 24.473], [7.253, 3.151, 22.512], [2.009, 9.822, 22.982], [9.068, 9.493, 20.876], [0.258, 5.679, 22.705], [3.728, 0.498, 20.071], [3.495, 5.632, 19.304], [0.43, 3.118, 20.352], [8.874, 4.278, 20.831], [7.242, 0.453, 19.878], [7.356, 7.479, 13.462], [7.286, 5.458, 20.035], [1.868, 8.47, 16.929], [0.255, 8.404, 22.505], [7.264, 7.158, 24.097], [8.792, 0.405, 18.51], [7.265, 8.403, 22.507], [7.816, 8.98, 18.281], [2.876, 6.225, 14.642], [4.976, 9.351, 12.834], [5.093, 3.705, 14.298], [7.978, 0.01, 15.344], [1.579, 7.258, 19.843], [6.044, 2.491, 17.36], [4.712, 3.751, 18.317], [4.222, 7.79, 15.421], [8.507, 6.41, 15.784], [7.07, 0.927, 17.179], [9.55, 0.855, 16.671], [10.361, 6.684, 17.789], [7.527, 10.379, 13.294], [5.815, 8.225, 14.117], [9.496, 8.991, 15.539], [3.672, 8.722, 17.016], [3.063, 4.425, 13.385], [0.736, 4.252, 18.715], [3.493, 9.4, 18.875], [1.432, 5.931, 18.398], [3.972, 7.667, 20.245], [4.094, 10.309, 16.133], [10.498, 9.706, 18.537]]}, "structure_after_r2SCAN": {"cell_angstrom": [10.5, 10.5, 30.0], "elements": "O O O O O O Si Si Si O O O Si O Si Si Si Si O O O O O Si O O O Si O O Si O O O Si O O O Si O O Si O O O O O Si Si O Si O O O O O Si O O Si O Si O Si Si Si O O Si O O O O Hf Hf O Hf Hf O O Hf O O O Hf O O O O O O O Hf O Hf O O O O O Hf Hf O O O Hf Hf Hf O Hf O Hf O O O Hf O Hf O O O O O Hf O O O O O Hf O O Hf O Hf O O O Hf O O Hf Hf O O Lu O Lu Lu O Nb O O O O O O O Nb O Nb O O O Nb Lu O O", "tags": "110011000000110100011000011101011011011011000001000010111000010101010111122221121222212121222121212221222112111121121212212111122212111111112212111111111111111111111111", "positions_angstrom": [[9.788, 6.031, 12.997], [3.996, 7.98, 10.548], [2.245, 6.961, 6.265], [9.739, 0.756, 5.478], [2.992, 2.868, 11.411], [6.381, 10.359, 10.733], [4.377, 3.445, 7.046], [8.325, 4.834, 6.827], [2.793, 5.748, 7.193], [3.972, 4.904, 6.414], [1.731, 2.239, 9.116], [9.006, 8.667, 5.806], [2.489, 1.64, 10.447], [10.42, 9.449, 12.658], [6.05, 4.673, 9.054], [7.415, 0.502, 11.813], [5.438, 9.182, 6.883], [8.047, 7.608, 6.603], [8.058, 1.578, 7.249], [3.336, 5.438, 10.89], [2.408, 8.738, 12.445], [2.16, 9.079, 8.016], [0.265, 2.458, 7.055], [9.608, 6.411, 8.838], [4.755, 3.789, 8.606], [6.973, 3.853, 10.074], [2.105, 1.918, 16.511], [-0.024, 10.395, 11.3], [3.973, 8.956, 6.207], [9.011, 3.818, 11.731], [6.451, 1.424, 7.127], [4.483, 3.182, 15.618], [4.517, 7.161, 13.031], [10.213, 9.863, 7.685], [9.97, 5.12, 11.694], [1.002, 4.594, 11.647], [1.187, 9.284, 5.608], [5.61, 6.08, 9.692], [3.706, 2.024, 16.415], [9.506, 5.06, 7.939], [9.557, 6.022, 10.394], [3.927, 8.37, 12.096], [5.422, 9.258, 8.526], [1.712, 4.614, 7.665], [3.032, 2.526, 6.933], [6.487, 8.022, 6.476], [5.645, 2.652, 6.415], [4.064, 6.487, 9.922], [9.346, 2.083, 6.389], [3.34, 6.514, 8.506], [2.411, 8.58, 6.48], [6.914, 4.845, 7.673], [1.255, 0.92, 11.299], [8.411, 7.38, 8.212], [0.364, 9.393, 10.121], [7.086, 2.064, 12.017], [2.589, 4.395, 11.873], [0.404, 7.352, 8.609], [8.251, 6.157, 5.89], [1.647, 2.975, 7.687], [6.047, 0.08, 6.323], [1.286, 9.171, 13.515], [5.942, 1.275, 8.66], [7.401, 3.605, 11.613], [10.173, 9.781, 6.064], [5.293, 0.09, 9.538], [8.738, 3.546, 5.905], [3.781, 0.635, 10.07], [0.667, 8.96, 8.629], [6.566, 4.53, 12.587], [0.998, 7.803, 14.357], [4.969, 6.255, 15.4], [6.317, 9.289, 15.625], [2.232, 5.519, 22.661], [9.23, 5.513, 22.668], [0.481, 1.378, 22.37], [0.486, 8.102, 23.763], [7.443, 9.741, 19.972], [5.504, 10.556, 20.549], [7.484, 6.628, 22.383], [9.363, 7.446, 14.27], [7.484, 1.379, 22.377], [5.735, 6.959, 24.194], [0.465, 4.099, 22.179], [3.982, 2.85, 23.762], [7.182, 6.733, 17.907], [2.231, 1.71, 24.18], [5.938, 5.338, 20.583], [5.729, 4.147, 24.147], [2.183, 10.746, 20.559], [2.241, 9.402, 24.126], [4.0, 9.352, 22.174], [0.477, 2.851, 23.762], [9.677, 2.704, 19.568], [3.991, 8.105, 23.762], [4.934, 8.344, 17.748], [9.236, 9.4, 24.14], [6.258, 8.056, 20.189], [2.237, 6.963, 24.186], [2.224, 4.149, 24.129], [5.736, 10.764, 22.658], [0.648, 9.584, 19.971], [9.232, 1.704, 24.187], [3.985, 1.379, 22.368], [5.741, 9.401, 24.137], [8.949, 7.99, 17.388], [7.399, 3.187, 20.261], [5.735, 5.514, 22.67], [4.453, 2.145, 17.872], [4.093, 4.565, 19.976], [7.41, 3.946, 18.478], [0.862, 10.886, 16.232], [5.727, 1.704, 24.185], [8.959, 0.44, 11.226], [8.82, 8.053, 19.64], [7.48, 2.851, 23.77], [5.369, 2.852, 20.237], [9.232, 10.764, 22.66], [2.17, 5.389, 20.553], [9.239, 6.957, 24.191], [3.99, 4.1, 22.181], [1.498, 10.476, 14.391], [3.988, 6.626, 22.378], [5.181, 6.425, 17.349], [2.589, 2.96, 19.843], [2.736, 6.509, 16.871], [6.766, 4.315, 15.754], [9.223, 4.148, 24.145], [7.478, 4.097, 22.184], [2.234, 10.768, 22.654], [9.321, 10.476, 20.555], [0.482, 6.625, 22.377], [3.975, 1.349, 19.751], [3.875, 6.501, 19.138], [0.745, 3.852, 20.048], [9.021, 5.227, 20.557], [7.429, 1.344, 19.526], [7.408, 7.623, 13.654], [7.547, 6.511, 19.873], [2.087, 9.352, 16.812], [0.48, 9.35, 22.177], [7.488, 8.104, 23.769], [9.018, 1.28, 18.234], [7.49, 9.349, 22.179], [8.078, 9.87, 17.96], [2.891, 6.675, 14.675], [4.893, 9.557, 12.62], [5.259, 4.578, 14.129], [7.896, 0.216, 15.418], [2.008, 8.092, 19.864], [6.214, 3.286, 17.1], [4.907, 4.57, 18.062], [3.923, 8.546, 15.013], [9.057, 6.617, 15.941], [7.166, 1.692, 16.838], [9.623, 1.377, 16.273], [10.821, 7.7, 18.021], [7.303, 10.314, 13.312], [5.872, 8.58, 13.976], [9.433, 9.198, 15.673], [3.897, 9.508, 16.654], [3.081, 4.776, 13.395], [0.839, 4.993, 18.436], [3.766, 10.296, 18.569], [1.814, 6.601, 18.514], [4.184, 8.622, 19.976], [4.314, 11.142, 15.809], [10.763, 10.671, 18.303]]}, "run_times": ["melt and quench of 2 cells with the learned potential PET-MAD, 64 runs (168 atoms): 2,389 to 7,216 s each on 4 vCPUs (AMD EPYC, Intel Xeon).", "r²SCAN relaxation, 128 runs (168 atoms): 129 to 948 s each on 16 vCPUs (AMD EPYC, Intel Xeon).", "HSE06 single point, 4 runs (168 atoms): 418 to 875 s each on 16 vCPUs (AMD EPYC, Intel Xeon)."]}